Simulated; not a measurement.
{"property": "binding of a point defect to a dislocation", "host": "GaSb", "host_structure": "zinc-blende", "dislocation": "30° Shockley partial", "burgers_vector": "1/6⟨112⟩, 2.50 Å long", "line": "⟨110⟩", "glide_plane": "{111}", "core": "Sb core", "form": "glide set, with its core atoms paired along the line", "defect": "C in place of Sb", "series": ["Substitutes for Sb, and its vacancy, at the 30° Shockley partial (Sb core) in GaSb, by defect", "C in place of Sb at the dislocations of GaSb, by dislocation"], "definition": "The defect's energy in the perfect crystal less that at its best place found at the core, each over the same cell without it, so that a positive value means attraction. The defect is defined by the atoms added and removed, and may take any shape. The main value has the Fermi level at the middle of each method's own gap, and on each side the charge that HSE06 makes stable there, among those found. The cores' own bands keep their filling.", "cell": "A periodic cell of 576 atoms, 17.3 Å long along the line, has two straight dislocations of opposite sign, joined by a ribbon of intrinsic stacking fault. Each lies 21 Å from the nearest other, and the cell was strained to cancel its mean stress, except along the line. The two cores are chemically unlike, and can carry opposite charges, which shifts each one's electrostatic potential. One dislocation takes the defect.", "method": "Plane-wave PAW DFT in our DFT code, at 0 K, with no vibrations or spin–orbit coupling. Every run has a cutoff of 330 eV (the middle of its fade, and below the program's default for many elements), with our DFT code's larger frozen core for Sb, and Gaussian smearing of 0.01 eV. r²SCAN relaxed the structures, at its own lattice. The values in HSE06 and a dielectric-dependent r²SCAN hybrid (6.4% exact exchange, which is 1/ε∞ in r²SCAN) are single points on those. Each supercell's energy follows our DFT code's search for lower electronic states, magnetic ones included. The reference is a perfect supercell of 576 atoms with the same length along the line. Forces are under 0.02 eV/Å, at the k-point (¼, ¼, ¼). Charged cells have Kumagai and Oba's correction, with r²SCAN's static permittivity (a mean of 16.8), and the two cells are aligned by the potential at the atoms farthest from the cores. A charge counts only where our own test finds its carriers bound to the defect, and not spread through the cell or along a core. A carrier that only a hybrid's own relaxation would trap is missed.", "search": "At the core the learned potential PET-MAD made 64 relaxations, from unlike sites and from random leaps. At each charge of the main search another learned potential relaxed 44 starts. DFT relaxed 12 structures: the lowest of those and some sites picked for their strain or bonding, and at other charges its own lowest and some with a bond opened. The perfect crystal was searched likewise, with 3 in DFT.", "known_errors": "This kind of calculation missed its small check against measurements. In Si, r²SCAN binds neutral O 44% and neutral B 90% more strongly than measured, and neutral Au 53% more weakly, though measurements average over sites. A weaker check of sites, mostly against images of nitride alloys, passed with 9 of 10: in eight cases in GaN, AlN and diamond (four from one experiment) r²SCAN puts the solute on the observed side of the core, as its size alone would, and in GaN it picks the dislocation that gathers more Al, but not the one that gathers more Mg. Binding energies in other hosts, and the charge levels, are unchecked. In 15 repeats, a cell with 1.8 times the atoms changed r²SCAN's binding by 0.025 eV (3%) on average, and by up to 0.08 eV (20%) for a charged dopant in GaAs. In 5, a longer line changed it by 0.016 eV (1%) on average. In 29 random cases, two searches from different seeds, one twice as wide and neither with exchanges of atoms, gave main values within 0.05 eV in 25. For a vacancy and an interstitial in SiC they differed by 0.6 and 0.7 eV (19 and 66%). In 6 cases the energy at some charge differed by over 0.1 eV, so the other charges and the levels are less sure. On 67 bindings in 14 semiconductors, r²SCAN in VASP differed by 0.024 eV (2%) on average, and at most by 0.18 eV (43%), for Cu in InP. That leaves out five in which VASP ended in another spin state, and those in which it gave no value. In 58 tests of r²SCAN, PBEsol and RPBE on small cells, these settings gave forces within 0.5% of those at 600 eV with the default cores.", "doubts": ["A charged defect's binding here includes the electrostatic potential of a charged line, which depends on the distance to the other core, and in a real crystal on its screening.", "Some of these results are doubtful; see the notes after them."], "charge": {"at_the_core": -1, "in_the_perfect_crystal": -1}, "binding_energy_eV": {"r²SCAN": 0.62, "HSE06": 0.64, "dielectric-dependent r²SCAN hybrid": 0.64}, "agreement": "All find attraction. They span 0.02 eV, or 3% of their mean size.", "by_charge": {"+1": {"r²SCAN at the core": "leaves holes in a band", "r²SCAN in the perfect crystal": "leaves holes in a band"}, "0": {"r²SCAN at the core": "leaves holes in a band", "r²SCAN in the perfect crystal": "leaves holes in a band"}, "−1": {"r²SCAN at the core": "4 Ga at 2.03–2.06 Å, 0.0 μB", "r²SCAN in the perfect crystal": "4 Ga at 2.07 Å, 0.0 μB", "binding_eV": {"r²SCAN": 0.62, "HSE06": 0.64}}}, "charge_levels": {"about": "Transitions between the charges that count, in eV above the perfect crystal's valence edge, so with no shallow, hydrogen-like ones. HSE06 has only the charges that r²SCAN makes stable in or near its gap, at the core or in the crystal. The core's are given only within the window in which the clean core stays neutral, as judged by the clean array's bands and by opening a bond to trap two carriers.", "r²SCAN": {"crystal's_gap": 0.42, "in_the_perfect_crystal": "none found", "window": [0.09, 0.36], "at_the_core": "none found", "binding_eV_with_the_Fermi_level_at_the_window's_ends": [0.62, 0.62]}, "HSE06": {"crystal's_gap": 0.78, "in_the_perfect_crystal": "none found", "window": [0.1, 0.65], "at_the_core": "none found", "binding_eV_with_the_Fermi_level_at_the_window's_ends": [0.64, 0.64]}}, "by_place": {"about": "r²SCAN's binding at each unlike place that it relaxed, with the charge −1 there and in the perfect crystal.", "columns": ["x from the core's middle (Å)", "y", "the clean site's volume (% over the crystal's)", "nearest atoms", "binding (eV)"], "rows": [[1.1, -4.7, -4.3, "4 Ga at 2.03–2.06 Å", 0.62], [-2.6, -4.6, -2.5, "4 Ga at 2.04–2.08 Å", 0.4], [3.5, -1.0, -3.4, "4 Ga at 2.04–2.08 Å", 0.37], [10.6, 9.6, 0.1, "4 Ga at 2.07 Å", 0.0, "between the dislocations"], [-0.1, -1.2, 8.7, "3 Ga + 1 Sb at 2.04–2.35 Å", -0.15], [-0.2, -1.2, 8.0, "3 Ga + 1 Sb at 2.04–2.35 Å", -0.15]]}, "structures_in_r²SCAN": {"about": "Of the main states. Atoms are given in Å from the guest, with z along the line, and at the core y normal to {111}. The crystal's nearest neighbours are 2.66 Å apart. A Löwdin charge depends on its basis, and suits only a comparison of the two places.", "clean_core": {"period_ang": 8.67, "in_8.67_ang_of_line": {"rings_of_3_4_5_or_7_atoms": {"5": 3}, "atoms_without_their_four_usual_neighbours": {"Sb bonded to 3 Ga and 1 Sb": 2}}, "shortest_and_longest_bonds_ang": {"Ga–Sb": [2.61, 2.76], "Sb–Sb": [2.93, 2.93]}, "least_and_greatest_bond_angle_deg": [92, 123]}, "at_the_core": {"ang_from_the_core's_middle": 4.8, "side": "the extra half-plane's (compressed)", "clean_site's_Voronoi_volume_percent_over_the_crystal's": -4.3, "clean_site's_neighbours": {"Ga": 4}, "electron's_potential_energy_at_the_clean_site_over_the_far_atoms'_eV": -0.01, "nearest_atoms": "4 Ga at 2.03–2.06 Å", "ang_off_its_site": 0.06, "host_atoms_that_moved_over_0.3_bonds": 0, "Lowdin_charge_e": -0.73, "moment_added_to_the_cell_muB": 0.0, "charge_correction_eV": 0.03, "atoms": ["C 0.00 0.00 0.00", "Ga 0.01 -2.03 0.01", "Ga -1.04 0.70 -1.60", "Ga 1.90 0.77 -0.13", "Ga -0.97 0.70 1.68", "Sb -1.28 3.39 -1.40", "Sb -1.19 3.39 1.49", "Sb 3.54 0.15 1.93", "Sb 1.18 -3.28 2.10", "Sb 1.19 -3.28 -2.11", "Sb -2.41 -3.29 0.14", "Sb -3.64 0.07 -1.86", "Sb -0.09 0.19 -4.18", "Sb 3.54 0.17 -2.26", "Sb -0.09 0.18 4.22", "Sb 2.34 3.51 -0.34", "Sb -3.58 0.10 2.32"]}, "in_the_perfect_crystal": {"nearest_atoms": "4 Ga at 2.07 Å", "ang_off_its_site": 0.0, "host_atoms_that_moved_over_0.3_bonds": 0, "Lowdin_charge_e": -0.71, "moment_added_to_the_cell_muB": 0.0, "charge_correction_eV": 0.03, "atoms": ["C 0.00 0.00 0.00", "Ga 0.00 -2.07 0.00", "Ga 1.95 0.69 0.00", "Ga -0.98 0.69 1.69", "Ga -0.97 0.69 -1.69", "Sb 1.20 -3.41 2.08", "Sb 1.20 -3.41 -2.08", "Sb 3.61 0.01 -2.08", "Sb 3.62 0.01 2.08", "Sb -2.40 -3.41 0.00", "Sb 2.42 3.40 0.00", "Sb -1.21 3.40 2.10", "Sb -3.61 0.01 2.10", "Sb -1.21 3.40 -2.10", "Sb -3.61 0.01 -2.10", "Sb -0.02 0.01 4.19", "Sb -0.02 0.01 -4.19"]}}, "notes_on_the_results": {"doubts": ["Our DFT code warned of gap_may_close in HSE06 and the dielectric-dependent r²SCAN hybrid."]}, "run_times": ["r²SCAN relaxation of the host alone in the dipole's cell, with a search for lower electronic states, in our DFT code (576 atoms): 65 s on one H100.", "a search of a defect's sites and shapes, with the learned potential PET-MAD, 2 runs (576 atoms): 203 to 275 s each on 16 vCPUs (AMD EPYC).", "r²SCAN relaxation of the defect in the dipole's cell, with a search for lower electronic states, in our DFT code, 12 runs (576 atoms): 60 to 126 s each on one H100.", "relaxations with a learned potential, and not DFT, 6 runs (576 atoms): 2 to 6 s each on one shared H100.", "HSE06 single point of the defect in the dipole's cell, with a search for lower electronic states, in our DFT code (576 atoms): 148 s on one H100.", "HSE06 single point of the host alone in the dipole's cell, with a search for lower electronic states, in our DFT code (576 atoms): 136 s on one H100.", "r²SCAN relaxation of carriers that the clean core traps, in the dipole's cell, with a search for lower electronic states, in our DFT code, 2 runs (576 atoms): 65 to 72 s each on one H100.", "HSE06 single point of carriers that the clean core traps, in the dipole's cell, with a search for lower electronic states, in our DFT code (576 atoms): 144 s on one H100.", "dielectric-dependent r²SCAN hybrid single point of the defect in the dipole's cell, with a search for lower electronic states, in our DFT code (576 atoms): 173 s on one H100.", "dielectric-dependent r²SCAN hybrid single point of the host alone in the dipole's cell, with a search for lower electronic states, in our DFT code (576 atoms): 178 s on one H100.", "r²SCAN relaxation of the host alone in the perfect supercell, with a search for lower electronic states, in our DFT code (576 atoms): 57 s on one H100.", "r²SCAN relaxation of the defect in the perfect supercell, with a search for lower electronic states, in our DFT code, 3 runs (576 atoms): 58 to 69 s each on one H100.", "HSE06 single point of the defect in the perfect supercell, with a search for lower electronic states, in our DFT code (576 atoms): 144 s on one H100.", "HSE06 single point of the host alone in the perfect supercell, with a search for lower electronic states, in our DFT code (576 atoms): 136 s on one H100.", "dielectric-dependent r²SCAN hybrid single point of the defect in the perfect supercell, with a search for lower electronic states, in our DFT code (576 atoms): 172 s on one H100.", "dielectric-dependent r²SCAN hybrid single point of the host alone in the perfect supercell, with a search for lower electronic states, in our DFT code (576 atoms): 161 s on one H100."]}